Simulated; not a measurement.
{"formula": "RhTiF6", "space_group": "P-1", "property": "relaxed structure and formation energy", "method": {"name": "r²SCAN+U (U = 1.4 eV on Ti)", "program": "dft", "known_error": "On oxides and halides with a U in our tests, it missed measured formation enthalpies by 0.03 eV per atom and volumes by 1% on average. Its competing phases and elements may have used any of our builds. Put on one zero, their energies agreed within 0.13 meV per atom in nine of ten, but about one magnetic run in fifty ended in another state."}, "notes": ["A learned potential took the relaxation's first steps, and DFT finished it. No distortion of lower symmetry was looked for, except any that an order of spins or orbitals brings, so the crystal may be unstable against one.", "The hull is built from a list of measured and predicted phases of these elements, in the same method. Most of those were relaxed by a learned potential and then loosely by DFT, which in a few left the potential's cell as it was.", "The energies of the metals with a U, and of O₂, F₂ and Cl₂, each have a shift that is fitted to measured formation enthalpies.", "In our tests on fluorides of Cr and Co, the method favoured the metal's higher valence by about 0.2 eV per metal atom, which bears on the energy above the hull.", "A label such as F1 counts that element's sites, in the structure's order.", "The formation energy is relative to fcc Rh, Ti's fitted energy and F₂'s fitted energy.", "Our list of phases has no other structure of this formula, so none was compared.", "Its gap is called direct or indirect in the zone of the magnetic cell, which is twice as large as the crystal's primitive cell and folds its bands.", "The calculation leaves out spin–orbit coupling, which is strong on Rh, and can change or remove the moments, and with them the order and any gap.", "r²SCAN+U can choose the wrong magnetic order, or give one to a crystal that really has none."], "caution": "Some of these results are doubtful; see the notes after them.", "values": {"formation_energy_eV_per_atom": -2.781, "energy_above_hull_meV_per_atom": 65, "band_gap_eV": 1.01, "gap_is_direct": false, "least_direct_gap_eV": 1.02, "density_g_per_cm3": 4.16, "volume_Å3_per_atom": 13.2, "magnetic_order": "antiferromagnetic", "kind_of_order_is_decided_in_this_method": true, "net_moment_μB_per_formula_unit": 0.0, "dimensions_of_bonding": 3, "is_polar": false, "nearest_neighbours_Å": {"Ti–F": 1.84, "Rh–F": 2.03}, "neighbours": {"Rh": "6 F (4 at 2.03 and 2 at 2.32 Å) [RhF₆ octahedron, uneven bonds]", "Ti": "6 F (2 at 1.84 and 4 at 1.90 Å) [TiF₆ octahedron]", "F1": "1 Ti at 1.90 Å and 1 Rh at 2.03 Å (Ti–F–Rh 141°)", "F2": "1 Ti at 1.90 Å and 1 Rh at 2.03 Å (Ti–F–Rh 139°)", "F3": "1 Ti at 1.84 Å and 1 Rh at 2.32 Å (Ti–F–Rh 139°)"}, "shortest_distances_of_other_pairs_Å": {"Rh–Ti": 3.68}, "lowest_mixture_of_other_formulas": [{"formula": "TiF4", "space_group": "Pnma", "share_of_atoms": 0.625, "formation_energy_eV_per_atom": -3.579, "structure_is_from": "the Materials Project"}, {"formula": "RhF3", "space_group": "R-3c", "share_of_atoms": 0.333, "formation_energy_eV_per_atom": -1.827, "structure_is_from": "the Materials Project"}, {"formula": "Rh", "share_of_atoms": 0.042}], "energy_above_that_mixture_meV_per_atom": 65}, "structure": {"cell": {"a": 5.018, "b": 5.139, "c": 5.425, "alpha": 63.25, "beta": 89.66, "gamma": 61.3}, "sites": [["Rh", "1a", 0, 0, 0], ["Ti", "1f", 0.5, 0, 0.5], ["F", "2i", 0.1335, 0.134, 0.254], ["F", "2i", 0.2525, 0.1405, 0.7342], ["F", "2i", 0.4251, 0.437, 0.28]], "relaxed_in": "r²SCAN+U (U = 1.4 eV on Ti)", "before_relaxation": {"source": "a calculated one from the Alexandria database", "space_group": "P-1", "cell": {"a": 5.17, "b": 5.288, "c": 5.51, "alpha": 62.58, "beta": 89.76, "gamma": 61.26}, "sites": [["Rh", "1a", 0, 0, 0], ["Ti", "1f", 0.5, 0, 0.5], ["F", "2i", 0.1468, 0.1212, 0.252], ["F", "2i", 0.251, 0.1259, 0.7332], ["F", "2i", 0.4079, 0.441, 0.2791]]}}, "notes_on_the_results": {"notes": ["Through its 6 F, Rh shares corners with 6 Ti. Through its 6 F, Ti shares corners with 6 Rh.", "Occupations of the d shells' natural orbitals, out of 1 for each spin, with U = 1.4 eV on Ti: Ti, 0.26, 0.23, 0.17, 0.16, 0.15 in both spins.", "The crystal has moments on Rh, which has no U, and in our tests on such compounds the gap in r²SCAN+U was typically a third of HSE06's."]}, "run_times": {"relaxation_and_ground_state": ["The learned potential PET-MAD, first guess at the structure, which DFT may not use (8 atoms): 14 s on 4 vCPUs (AMD EPYC).", "r²SCAN+U single point, 8 runs (8 atoms): from 9 s (5×5×5 k-mesh, light settings) to 16 s (144 k-points, spin-polarised, light settings) on 4 vCPUs (AMD EPYC), summing to 1.8 min.", "r²SCAN+U single point, 10 runs (spin-polarised): from 9 s (16 atoms, 72 k-points, light settings) to 32 s (16 atoms, 192 k-points) on 16 vCPUs (AMD EPYC), summing to 2.0 min.", "r²SCAN+U relaxation (8 atoms, 210 k-points, spin-polarised, 9 steps): 20 s on 16 vCPUs (AMD EPYC).", "r²SCAN+U single point with band energies, 2 runs (16 atoms, 192 k-points, spin-polarised): 27 s (bands at 22 k-points) and 31 s (bands at 132 k-points) on 16 vCPUs (AMD EPYC).", "Together these used 61 vCPU-minutes."]}}